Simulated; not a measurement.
{"formula": "RbMg4Tl5", "space_group": "P4/mmm", "property": "orbital make-up of the electronic states", "method": {"name": "r²SCAN, with Löwdin's projections of the states", "program": "our DFT code", "known_error": "In our tests on 61 crystals, our DFT code and VASP agreed within 0.05 eV on a centre and 1 point on a share nine times in ten, but another choice of orbitals often changes a share by 10 to 60% of itself, and typically moves a centre by 0.1 eV, or by 0.3 for an early metal's d and 0.7 for a metal's p."}, "notes": ["Our DFT code projects the states on free atoms' orbitals, made orthogonal by Löwdin's method, and our own script averages over energy, so counts and shares are approximate.", "A shell's centre is the mean energy of the middle 80% of its filled states, over all its element's atoms, and its marks are the means around their 10% and 90% points. Its count includes its share of the bonds, so a formally empty shell has one too.", "Energies are from the Fermi level, and states are counted down to −17 eV. A shell may have gaps between its marks, so its centre is a mean and needn't be a level. Weight in a distant band can pull a mark far out, and the centre too.", "Densities of states are of both spins, and are converged to about 5%, except beside narrow peaks and in dips. Those at the Fermi level are averaged over about 0.1 eV, so beside a steep edge they take in its tail.", "The empty d shell of Rb isn't projected on, though those of Ca, Sr and Ba are. So the other atoms' figures take in part of that weight, and can read up to about a fifth higher than they would beside one of those three.", "The rest of the states lies in shells that aren't named, such as most elements' outer s, or in no orbital, as between the atoms. Most metals' empty p shells aren't projected on, so their neighbours' counts and shares take in part of that weight.", "These states are calculated without spin–orbit coupling, which would split Rb 4p and Tl 6p."], "structure": {"cell": {"a": 3.729, "c": 19.201}, "sites": [["Rb", "1a", 0, 0, 0], ["Mg", "2g", 0, 0, 0.2291], ["Mg", "2g", 0, 0, 0.4096], ["Tl", "1d", 0.5, 0.5, 0.5], ["Tl", "2h", 0.5, 0.5, 0.1394], ["Tl", "2h", 0.5, 0.5, 0.319]], "relaxed_in": "r²SCAN", "starting_structure": "a calculated one from the Alexandria database"}, "values": {"filled_shells": {"Rb 4p": {"electrons_per_atom": 6.0, "centre_eV": -13.07, "lower_mark_eV": -13.4, "upper_mark_eV": -12.7}, "Tl 6s": {"electrons_per_atom": 1.7, "centre_eV": -6.35, "lower_mark_eV": -8.6, "upper_mark_eV": -2.0}, "Tl 6p": {"electrons_per_atom": 2.5, "centre_eV": -2.46, "lower_mark_eV": -7.1, "upper_mark_eV": -0.5}}, "states_at_the_fermi_level_per_eV_per_atom": 0.34, "mean_states_per_eV_per_atom_in_ranges_from_the_fermi_level": {"−1.5 to 0 eV": 0.39, "−0.3 to 0 eV": 0.32, "0 to 0.3 eV": 0.37, "0 to 1.5 eV": 0.4}, "shares_at_the_fermi_level_percent": {"Tl 6p": 74, "Tl 6s": 10, "the rest": 16}, "states_at_the_fermi_level_per_eV_per_atom_of_its_element": {"Tl 6s": 0.069, "Tl 6p": 0.5}}, "ground_state": {"method": "r²SCAN", "program": "our DFT code", "energy_above_hull_meV_per_atom": 23, "magnetic_order": "none"}, "notes_on_the_results": {"notes": ["Within 1.5 eV of the Fermi level the density of states, per eV and atom and averaged over about 0.1 eV, is highest (0.49) at −0.80 eV. Within 1.5 eV of the Fermi level it is lowest (0.32) at −0.20 eV."]}, "run_times": {"this_property": ["Our DFT code, r²SCAN single point with density of states (10 atoms, 300 k-points, 1,296-point k-mesh for the density of states): 12 s on 16 vCPUs (AMD EPYC)."]}}